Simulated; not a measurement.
{"material": "amorphous Si₈₁P₁₉ oxide", "nominal_atomic_percent": {"O": 67.69, "P": 6.14, "Si": 26.17}, "how_its_cells_were_made": "The learned potential PET-MAD-S 1.6 cooled 6 melts of about 99 atoms (starting temperature 4400 to 4500 K) at 97 to 99 K/ps, with its pressure corrected to DFT's, to 45% of their starting temperature, and then to 300 K in a few ps. VASP, in r²SCAN+rVV10 without spin, then relaxed each glass's atoms and volume at 0 K. Springs kept the hot anions from pairing. So fast a quench leaves more disorder than a real glass has, and the composition may really crystallise or unmix.", "cell": "Number 5 of 6. One cell's values scatter about the glass's.", "atoms_in_the_cell": {"O": 67, "P": 6, "Si": 26}, "structure": {"method": "A learned potential's quench, last relaxed in r²SCAN+rVV10 by our DFT code.", "cubic_cell_side_angstrom": 11.458, "positions_angstrom": {"O": [[5.22, 5.74, 8.53], [4.63, 3.3, 7.69], [8.32, 4.93, 2.96], [6.27, 3.53, 3.19], [0.19, 11.29, 1.54], [9.7, 9.51, 1.48], [4.38, 11.19, 6.44], [2.76, 0.54, 4.41], [10.06, 10.49, 6.56], [0.41, 11.13, 4.8], [10.34, 5.72, 1.49], [7.35, 9.55, 2.69], [5.92, 9.75, 7.83], [7.34, 1.18, 3.79], [2.72, 3.74, 3.19], [3.07, 7.77, 1.77], [7.87, 6.49, 0.86], [5.23, 1.26, 2.26], [11.13, 1.52, 9.96], [0.18, 4.32, 3.29], [2.87, 2.61, 9.72], [9.02, 7.51, 3.01], [8.06, 3.4, 4.92], [4.18, 5.59, 1.92], [6.01, 2.06, 5.9], [10.7, 10.46, 10.7], [7.83, 5.28, 8.68], [2.21, 9.92, 5.94], [6.94, 7.54, 7.63], [11.45, 8.59, 5.39], [0.63, 4.01, 10.09], [3.83, 10.62, 8.95], [4.22, 0.97, 11.38], [1.81, 9.03, 3.57], [1.07, 2.9, 5.25], [9.92, 3.17, 0.14], [4.17, 6.99, 3.97], [0.79, 6.87, 2.79], [9.06, 7.79, 10.45], [7.65, 2.23, 1.44], [8.34, 0.97, 6.22], [9.32, 0.21, 8.64], [3.66, 3.44, 0.64], [6.58, 5.53, 4.73], [1.15, 3.08, 7.78], [6.63, 6.95, 10.25], [5.51, 7.72, 2.02], [10.68, 1.65, 6.79], [2.35, 7.35, 5.66], [2.85, 11.43, 1.89], [9.68, 3.49, 9.0], [5.14, 10.26, 1.33], [7.23, 2.85, 7.99], [5.63, 0.82, 8.3], [7.03, 9.05, 5.6], [7.07, 8.8, 0.24], [1.71, 1.72, 0.42], [1.65, 0.74, 6.7], [2.76, 4.94, 8.58], [9.62, 9.93, 4.03], [4.84, 7.99, 6.37], [3.99, 5.45, 6.24], [7.57, 3.27, 10.52], [0.76, 8.86, 0.99], [8.82, 0.87, 11.07], [1.6, 5.04, 1.21], [0.94, 1.83, 2.86]], "P": [[4.23, 7.02, 2.45], [7.26, 4.44, 4.03], [7.79, 7.53, 11.11], [6.24, 8.67, 6.76], [1.92, 11.36, 5.4], [4.73, 10.98, 7.86]], "Si": [[6.67, 6.38, 8.71], [7.46, 1.86, 5.25], [10.75, 3.09, 10.17], [4.36, 0.22, 1.37], [5.82, 2.21, 7.5], [0.75, 2.1, 6.61], [8.47, 2.38, 0.09], [4.15, 4.83, 7.74], [1.58, 8.65, 5.14], [3.91, 6.92, 5.61], [9.6, 0.49, 7.08], [1.52, 8.19, 2.24], [1.45, 0.8, 1.73], [11.05, 10.01, 0.76], [6.59, 2.0, 2.62], [10.71, 10.02, 5.19], [8.92, 9.13, 2.84], [3.13, 2.15, 11.22], [6.26, 9.16, 1.59], [1.25, 3.15, 3.69], [8.07, 3.73, 9.04], [8.91, 6.18, 2.1], [0.32, 5.45, 2.16], [10.01, 0.34, 10.09], [3.01, 4.4, 1.74], [1.86, 3.68, 9.07]]}}, "density": {"method": "The volume that VASP's r²SCAN+rVV10 gave after the learned potential's quench.", "known_error": "It was 4% from the measured density (root mean square) in 45 oxide glasses and dense films.", "g_per_cm3": 2.19}, "thermal_conductivity": {"method": "Calculated by the harmonic theory of Allen and Feldman, in r²SCAN+rVV10 without spin, by our plane-wave PAW DFT code. That relaxed the cell's atoms again at its volume, to 0.003 eV/Å, and found its force constants by perturbation theory, at 500 eV and Γ. They were interpolated to 4×4×4 wavevectors, with the long-ranged forces of the Born charges. A mode's diffusivity sums its couplings to the others by the heat flux, and we gave that sum's delta function a Gaussian's standard deviation of 1.5 meV, which is four spacings of the lower half of the modes. The modes have Bose–Einstein statistics, and the structure is frozen at every temperature. Anharmonicity, the long free paths of sound waves, any electrons' heat and a film's interfaces are left out.", "known_error": "It usually reads low, and it failed its check on films. For about 55 bulk oxide glasses at room temperature, it gave a median 0.8 of the measured value, and 0.65 to 1.1 for eight in ten. About a quarter of those were measured as diffusivities, which we multiplied by our own heat capacities. For 19 oxide and nitride films the median was 0.8 too, but that range was 0.5 to 1.6, and it predicted the changes between one laboratory's films no better than assuming none. In–Zn and In–Ga–Zn oxides read 0.45 to 0.75, and no oxide of Hf or Zr could be checked. Other temperatures are nearly unchecked, and the cold values can be much lower still, as Si₃N₄'s was at 100 K.", "at_300_k_w_per_m_k": 0.774, "along_x_y_and_z_at_300_k_w_per_m_k": [0.727, 0.832, 0.762], "by_temperature_w_per_m_k": {"100 K": 0.389, "150 K": 0.535, "200 K": 0.639, "250 K": 0.715, "300 K": 0.774, "400 K": 0.855, "500 K": 0.907, "600 K": 0.942}}, "dielectric_response": {"method": "Perturbation theory in r²SCAN+rVV10 by our DFT code, on a shifted 2×2×2 mesh, with the ions' part from the harmonic modes at Γ. One soft mode can dominate that part in a cell.", "known_error": "These weren't themselves checked against measurements. In 356 oxide cells both constants were a median 2% above those of a method in VASP, whose static constant erred by about 25% against measured oxides. That one was 1.6 to 1.8 times too high for five of nine films with much La or Zr, and only 0.4 to 0.6 of the four highest measured constants, those of Nb₂O₅, SrTa₂O₆, LaLuO₃ and a bismuth borate.", "electronic_dielectric_constant": 2.12, "static_dielectric_constant": 4.01, "mean_born_charges_e": {"O": -1.55, "P": 3.37, "Si": 3.21}}, "run_times": ["r²SCAN+rVV10 relaxation, perturbation theory with a field and Allen–Feldman sums in our DFT code (99 atoms): 415 s on 16 vCPUs (AMD EPYC)."]}